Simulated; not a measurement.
{"formula": "GaPOSe3", "space_group": "P1", "property": "Bader charges", "method": {"name": "r²SCAN, with Bader's analysis of the density", "program": "our DFT code", "known_error": "In our tests on over 100 crystals, our DFT code's and VASP's mean charges of an element differed by 0.01 e in the median, and by about 0.3 e at most, in perchlorates, where our DFT code's match a calculation with all the electrons."}, "notes": ["A Bader charge is not an oxidation state: in a salt it's usually smaller, and in an alloy it also counts how the atoms share the space.", "Our own script averages the atoms' charges, and gives any maximum of the density on a bond between two like atoms of a non-metal or metalloid to those atoms.", "The remaining notes are on the crystal's structure and ground state.", "The gap in r²SCAN is typically 20 to 30% too narrow, by our tests."], "structure": {"cell": {"a": 5.493, "b": 6.012, "c": 5.871, "alpha": 120.26, "beta": 114.47, "gamma": 91.11}, "sites": [["Ga", "1a", 0, 0, 0], ["P", "1a", 0.7765, 0.2342, 0.4752], ["O", "1a", 0.8692, 0.0199, 0.2645], ["Se", "1a", 0.1396, 0.6033, 0.7884], ["Se", "1a", 0.4217, 0.3521, 0.2522], ["Se", "1a", 0.6294, 0.1032, 0.6981]], "relaxed_in": "r²SCAN", "starting_structure": "a calculated one from the Open Quantum Materials Database"}, "values": {"mean_charges_e": {"Ga": 1.28, "P": 1.45, "O": -1.46, "Se": -0.42}, "mean_basin_volumes_Å3": {"Ga": 13.7, "P": 11.7, "O": 18.0, "Se": 33.3}}, "ground_state": {"method": "r²SCAN", "program": "our DFT code", "energy_above_hull_meV_per_atom": 96, "magnetic_order": "none"}, "run_times": {"this_property": ["Our DFT code, r²SCAN single point with Bader charges (6 atoms, 252 k-points): 33 s on 4 vCPUs (AMD EPYC)."]}}